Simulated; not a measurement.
{"molecule": "BF2(OH)", "what": "The cross section and rate for the ionisation of difluoro(hydroxy)borane by electrons, with its polarisability, in the gas", "formula": "HBF2O", "ligands": {"OH": "hydroxo"}, "about": "Each species is calculated as one molecule in vacuum, in its lowest form found. Molecules are chosen to fill series, and some have never been made.", "series": ["The ions of MF2(OH), in the gas", "The ions of B(OH)X2, in the gas", "The ions of BF2X, in the gas", "The ions of BFₙ(OH), in the gas", "The ions of BF₃₋ₙ(OH)ₙ, in the gas"], "method": {"structure": "The lowest form found of the neutral, a singlet, from starts that the learned potential OrbMol-v2 proposed. It was relaxed in ωB97X-D3(BJ), in PySCF.", "cross_section": "The binary-encounter-Bethe (BEB) model of Kim and Rudd (Phys. Rev. A 50, 3954), a formula with no fitted constant, on the binding and kinetic energies of Hartree–Fock orbitals from PySCF 2.15.1. Those are in def2-TZVP. The level with the largest share (98%) of the orbital that ωB97X-D3(BJ)'s ion lacks is moved to ωB97M-V's vertical ionisation energy, as is any that lies above that, and the others keep Hartree–Fock's energies, which are often too deep. The rates depend strongly on those levels, so they're rougher than the peak. It's the total over all the ions that a collision gives, but leaves out excitation followed by autoionisation. Orbitals of like energies are listed together.", "on_G₀W₀'s_levels": "The same sum, on ωB97X-D3(BJ)'s orbitals in that basis, with their binding energies from PySCF's G₀W₀ (density-fitted, by analytic continuation), and with no level moved. Each estimates a band of the photoelectron spectrum, without spin–orbit coupling, though beyond about 20 eV a real band often breaks up into satellites. Levels that DFT puts deeper than 40 eV only keep DFT's energies, and are marked so. A level's make-up is Löwdin's, in the free atoms' orbitals.", "dipole_and_polarisability": "ωB97M-V without its VV10 term, in PySCF, with all electrons in x2c-TZVPPall and diffuse functions. The polarisability is the electronic part alone, from the dipole in small static fields."}, "checks_against_measurements": ["On 13 measured peak cross sections of main-group molecules (etchants, CO2 and halides of Si, Ga, Ge and Sn), BEB on Hartree–Fock's levels is off by a mean of 1.54 Å² (20.6%), and it misses the limits that were set beforehand (20% in values, 50% in their differences, and 85% of those with the right sign). Its mean signed error is -9.8%, and its largest is 3.71 Å². Its differences between related molecules are 38% off, and 10 of the 11 that are clearly not zero have the right sign. On those 13, BEB on G₀W₀'s levels is off by 22.7%, and misses the limits too. On 7 more (alcohols, oxides of nitrogen and C2H2), which are too few to judge, the two are off by 12.5% and 20.6%, or 16.1% and 19.5% with a rough value for SiMe4.", "The rates, and the cross sections away from the peak, aren't checked.", "On 240 measured photoelectron bands up to 20 eV, of 50 small closed-shell molecules with no metal (matched in order), G₀W₀ is off by a mean of 0.24 eV (1.6%) and at most 1.0 eV, which passes the limit of 3% that was set beforehand. On 58 measured first bands of closed shells, many with heavy atoms, G₀W₀ is off by a mean of 0.15 eV (1.3%) and at most 0.5 eV, which passes the limit of 3% that was set beforehand. Radicals' aren't checked.", "On 16 measured polarisabilities (of hydrides, halides, three metallocenes and OsO4), ωB97M-V is off by a mean of 0.31 Å³ (3.6%), which passes the limit of 6% that was set beforehand, as do its trends. It had no case like this one, so this counts as unchecked."], "vertical_ionisation_energy_eV": {"ωB97M-V": 13.85, "PBE0-D3(BJ)": 13.72, "r²SCAN-D4": 13.52, "B2GP-PLYP-D3(BJ)": 13.96, "CCSD(T)": 14.03}, "Hartree–Fock_orbitals_[binding_eV,kinetic_eV,electrons]": [[15.4, 62.1, 2, "moved to the ionisation energy"], [16.3, 70.0, 2], [18.0, 86.9, 4], [18.7, 79.1, 2], [19.7, 72.6, 2], [20.8, 74.5, 2], [21.6, 67.9, 2], [22.6, 72.5, 2], [38.2, 73.3, 2], [44.4, 102.7, 4], [210.6, 296.7, 2], [560.7, 794.3, 2], [716.1, 1013.3, 4]], "BEB_cross_section_Å²": {"15 eV": 0.0457, "20 eV": 0.44, "30 eV": 1.91, "50 eV": 3.66, "70 eV": 4.44, "100 eV": 4.83, "200 eV": 4.47, "500 eV": 2.97, "1000 eV": 1.9}, "its_peak": {"eV": 116, "Å²": 4.86}, "BEB_rate_coefficient_for_Maxwellian_electrons_m³_per_s": {"kT = 2 eV": {"value": 9.7e-18, "with_the_methods'_highest_and_lowest_ionisation_energies": [9e-18, 1.1e-17]}, "kT = 3 eV": {"value": 1.7e-16, "with_the_methods'_highest_and_lowest_ionisation_energies": [1.6e-16, 1.8e-16]}, "kT = 5 eV": {"value": 2.1e-15, "with_the_methods'_highest_and_lowest_ionisation_energies": [2e-15, 2.1e-15]}, "kT = 10 eV": {"value": 1.8e-14, "with_the_methods'_highest_and_lowest_ionisation_energies": [1.8e-14, 1.8e-14]}}, "on_G₀W₀'s_levels": {"G₀W₀_levels_[binding_eV,kinetic_eV,electrons,make-up]": [[14.0, 65.4, 2, "83% O 2p"], [14.8, 76.2, 2, "61% O 2p, 33% F 2p"], [15.9, 87.4, 2, "87% F 2p"], [16.2, 87.3, 2, "99% F 2p"], [16.9, 80.0, 2, "75% F 2p"], [17.9, 68.8, 2, "73% F 2p"], [19.0, 77.3, 2, "75% F 2p"], [19.9, 74.6, 2, "68% F 2p"], [20.9, 64.4, 2, "45% O 2p, 29% F 2p"], [33.5, 74.3, 2, "68% O 2s"], [38.1, 106.0, 2, "84% F 2s"], [38.9, 100.0, 2, "79% F 2s"], [189.9, 296.2, 2, "99% B 1s", "DFT's"], [524.1, 793.8, 2, "100% O 1s", "DFT's"], [674.3, 1012.8, 4, "100% F 1s", "DFT's"]], "BEB_cross_section_Å²": {"15 eV": 0.0411, "20 eV": 0.696, "30 eV": 2.42, "50 eV": 4.34, "70 eV": 5.16, "100 eV": 5.53, "200 eV": 5.04, "500 eV": 3.32, "1000 eV": 2.11}, "its_peak": {"eV": 110, "Å²": 5.54}, "BEB_rate_coefficient_for_Maxwellian_electrons_m³_per_s": {"kT = 2 eV": 1.4e-17, "kT = 3 eV": 2.4e-16, "kT = 5 eV": 2.8e-15, "kT = 10 eV": 2.3e-14}, "agreement": "Its first level, at 14.04 eV, is 1% above ωB97M-V's vertical ionisation energy. Its peak is 14% above that on Hartree–Fock's levels, and its rate at kT = 3 eV is 43% above theirs."}, "in_ωB97M-V": {"dipole_moment_D": 1.95, "mean_polarisability_Å³": 2.99}, "atoms_in_ωB97X-D3(BJ)_Å": "B 0.000 0.000 0.000; F -0.354 1.273 -0.083; F 0.960 -0.444 -0.814; O -0.613 -0.806 0.896; H -0.290 -1.711 0.880", "run_times": ["ωB97X-D3(BJ) relaxations of a neutral species, with its vibrations, and its single points in four functionals and with spin–orbit coupling, and its ions at that structure, its Hartree–Fock orbitals and its dipole in small fields, in PySCF (5 atoms): 125 s on 4 vCPUs (AMD EPYC).", "ωB97X-D3(BJ) single points of a neutral and its cation, with the neutral's Hartree–Fock orbitals and G0W0 levels, in PySCF (5 atoms): 10 s on 4 vCPUs (AMD EPYC)."]}